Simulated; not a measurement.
{"formula": "Li2PbZrF8", "space_group": "I-4", "property": "Bader charges", "method": {"name": "r²SCAN, with Bader's analysis of the density", "program": "our DFT code", "known_error": "In our tests on over 100 crystals, our DFT code's and VASP's mean charges of an element differed by 0.01 e in the median, and by about 0.3 e at most, in perchlorates, where our DFT code's match a calculation with all the electrons."}, "notes": ["A Bader charge is not an oxidation state: in a salt it's usually smaller, and in an alloy it also counts how the atoms share the space.", "Our own script averages the atoms' charges, and gives any maximum of the density on a bond between two like atoms of a non-metal or metalloid to those atoms.", "The values leave out spin–orbit coupling.", "The remaining notes are on the crystal's structure and ground state.", "The gap of a halide in r²SCAN is typically 25 to 35% too narrow, by our tests.", "With spin–orbit coupling a gap in r²SCAN is usually too narrow, so it needn't be nearer the real one than the gap without."], "values": {"mean_charges_e": {"Li": 0.92, "Pb": 1.64, "Zr": 2.9, "F": -0.8}, "mean_basin_volumes_Å3": {"Li": 3.2, "Pb": 19.7, "Zr": 9.3, "F": 14.3}}, "structure": {"cell": {"a": 5.179, "c": 11.165}, "sites": [["Li", "2a", 0, 0, 0], ["Li", "2c", 0, 0.5, 0.25], ["Pb", "2b", 0, 0, 0.5], ["Zr", "2d", 0, 0.5, 0.75], ["F", "8g", 0.1268, 0.2825, 0.9067], ["F", "8g", 0.1855, 0.7876, 0.311]], "relaxed_in": "r²SCAN", "starting_structure": "a calculated one, made by putting other elements into a structure from the Materials Project or the Crystallography Open Database and relaxing it with the learned potential PET-OMat"}, "ground_state": {"method": "r²SCAN", "program": "our DFT code", "energy_above_hull_meV_per_atom": 11, "magnetic_order": "none"}, "run_times": {"this_property": ["Our DFT code, r²SCAN single point with Bader charges (12 atoms, 245 k-points): 21 s on 4 vCPUs (AMD EPYC)."]}}